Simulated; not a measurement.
{"formula": "MgSc2Se4", "space_group": "Fd-3m", "property": "point defect", "of": {"defect": "Mg on Sc's site"}, "method": {"name": "r²SCAN supercell at one k-point, searched from several starting structures in PBEsol, corrected for its size, and set against HSE06's band edges", "program": "VASP 6.6.1, with our DFT code for the band edges and the permittivity, and pydefect 0.10.1 for the correction", "known_error": "This sort of defect wasn't checked systematically, but donors' levels deeper than 0.1 eV were 0.4 eV from measured ones on average, and anion vacancies' 0.6 eV, and localised holes were up to 0.8 eV too deep; formation energies were 0.5 eV off for Schottky and Frenkel pairs, nearly all in halides, and a like calculation of neutral oxygen vacancies was 0.8 eV off."}, "notes": ["Charges from +1 to −1 were calculated, in a supercell of 56 atoms whose images lie 11.2 Å apart. There, at one mean-value k-point, away from Γ, VASP relaxed eight defect structures with PBEsol, and then, with r²SCAN, the best at each charge that the defect held. A relaxation stops, often at its first step in the second functional, once it is predicted to gain under 4 meV more in the first or 8 meV in the second, and that gain is counted. One that runs out of steps may have up to 50 meV left. The size correction (after Kumagai and Oba) uses a static permittivity of 14.6.", "Only the nearest neighbours are listed, so longer bonds may be left out.", "The remaining notes are on the crystal's structure and ground state.", "The gap in r²SCAN is typically 20 to 30% too narrow, by our tests."], "caution": "Some of these results are doubtful; see the notes after them.", "structure": {"origin_choice": 2, "cell": {"a": 11.176}, "sites": [["Mg", "8a", 0.125, 0.125, 0.125], ["Sc", "16d", 0.5, 0.5, 0.5], ["Se", "32e", 0.2575, 0.2575, 0.2575]], "relaxed_in": "r²SCAN", "starting_structure": "a calculated one from the Materials Project"}, "values": {"host_band_gap_eV": 2.03, "stable_charges": [0, -1], "further_charges_may_be_stable": true, "transition_levels": [{"charges": "0/-1", "above_valence_band_eV": 0.17, "below_conduction_band_eV": 1.86}], "formation_energy_with_fermi_level_at_valence_band_top_eV": {"0": 1.11, "-1": 1.28}, "formation_energy_with_fermi_level_in_mid_gap_eV": 0.26, "growth_for_these_energies": {"favours_the_defect": "most", "chemical_potentials_from_elements_at_0_K_eV": {"Mg": -2.91, "Sc": -4.89}, "in_equilibrium_with": ["solid MgSe from the Materials Project", "solid MgSe₂ from the Materials Project"]}, "opposite_growth": {"chemical_potentials_from_elements_at_0_K_eV": {"Mg": -0.8, "Sc": -1.72}, "in_equilibrium_with": ["solid Sc₃Se₄ (structure by analogy)"], "adds_to_formation_energy_eV": 1.06}, "unpaired_electrons": {"0": 1, "-1": 0}}, "ground_state": {"method": "r²SCAN", "program": "our DFT code", "energy_above_hull_meV_per_atom": 0, "magnetic_order": "none"}, "notes_on_the_results": {"notes": ["Aligned by the mean electrostatic potential, HSE06's valence-band top lies 0.25 eV below r²SCAN's, and its conduction-band bottom 0.24 eV above r²SCAN's, whose gap is 1.54 eV with the supercell's settings. Unless it is said below, a deep level stays put while those edges move, so its depth changes by that edge's shift.", "At the level (0/−1) the hole is localised on a single Se (one with 2 Mg and 2 Sc neighbours), though it is at the point of spreading. Its energy is taken from the orbital that it empties, in the distorted cell with that orbital filled, since r²SCAN would spread it out, and moves with the valence-band top from r²SCAN to HSE06. In our tests holes that spread this far over their neighbours came out 0.2 to 0.3 eV too deep in a cell of the usual size. So this acceptor may really be shallow. It isn't known whether the defect can turn positive, since no starting structure put a second hole into the first one's distortion.", "At a charge of −1, it has 6 Se at 2.72 Å, where Sc had 6 Se at 2.71 Å. At a charge of 0 the defect has the localised hole. 42% of its orbital is on one Se, with 13% in all on two more Se nearby. The first Se's 2 bonds to Mg, of 2.54 to 2.73 Å, lengthen by between 0.03 and 0.43 Å, and its 2 bonds to Sc, of 2.68 Å, lengthen by 0.07 Å. The Se moves 0.24 Å relative to those neighbours.", "The following capture's numbers are only for information, and aren't settled, since the carrier is loosely trapped, and in GaN such a one's emission came out 0.8 eV too low. At a charge of 0 the defect can capture an electron from the conduction-band bottom, which frees 1.86 eV. The atoms then move, by 3.1 amu^½ Å in mass-weighted distance, and give 0.44 eV to phonons, so the emission peaks at 1.42 eV. Of that relaxation, 0.14 eV is the correction for the cell's size, mostly for the ions' polarisation beyond it. The motion and its forces are only those within the cell. By the forces that set off that motion, the phonons' mean energy is 25 meV, and so the Huang–Rhys factor is 18. That makes the band 0.25 eV wide at half its height in the cold, and 0.37 eV at 300 K. The two states' parabolas cross 1.1 eV up, which is the classical barrier to capture without light. Any error in HSE06's gap passes into these energies.", "With the Fermi level less than 0.75 eV below the conduction-band bottom its energy is below zero, so it would form until it had pushed the Fermi level back.", "The remaining notes are on the crystal's structure and ground state.", "Learned potentials relaxed some other structures of this formula and put them higher, and DFT didn't calculate them, so one may still be lower."]}, "run_times": {"this_property": ["Our DFT code, r²SCAN single point (14 atoms, 3×3×3 k-mesh): 5 s on 4 vCPUs (AMD EPYC 9R45).", "Our DFT code, HSE06 single point (14 atoms, 3×3×3 k-mesh): 29 s on 16 vCPUs (AMD EPYC).", "Our DFT code, r²SCAN single point with band energies (14 atoms, 4×4×4 k-mesh, bands at 4 k-points): 10 s on 4 vCPUs (AMD EPYC).", "Our DFT code, r²SCAN DFPT Γ-point phonons, permittivity and Born charges with their ground state (14 atoms, 4×4×4 k-mesh, further k-points of its own for the field's response): 1.8 min on 4 vCPUs (AMD EPYC 9R45).", "pydefect, finite-size charge corrections, 11 runs: 2 to 3 s each on 4 vCPUs, summing to 23 s.", "Its runs, timed or not, include those on the perfect crystal, and any on an element, but not those behind its hull of competing phases."]}}